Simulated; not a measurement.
{"formula": "La2PdAu3Al4", "space_group": "P-4m2", "property": "plasma frequency and Fermi velocity", "method": {"name": "r²SCAN", "program": "The DFT code and BoltzTraP2 26.3.1", "known_error": "In our tests on 28 metals, its plasma frequencies missed the measured ones by 13% in the median and were mostly too high, most of all in the magnets Fe and FeSn, at 1.7 and 2.6 times the measured."}, "notes": ["BoltzTraP2 interpolated the bands from 105 irreducible k-points. The sums over the Fermi surface are at 300 K, without spin–orbit coupling. The plasma frequency is Drude's, unscreened. All electrons are taken to have one mean free path λ, which isn't calculated. Correlations that make electrons heavier are left out."], "values": {"plasma_frequency_eV": 4.02, "rms_fermi_velocity_1e5_m_per_s": 4.97, "resistivity_times_mean_free_path_1e-16_ohm_m2": 16.0, "lowest_plasma_frequency_eV": 1.91, "highest_plasma_frequency_eV": 4.73, "resistivity_times_mean_free_path_along_best_axis_1e-16_ohm_m2": 11.7, "resistivity_times_mean_free_path_along_worst_axis_1e-16_ohm_m2": 60.7}, "structure": {"cell": {"a": 4.434, "c": 10.432}, "sites": [["La", "2g", 0, 0.5, 0.249], ["Pd", "1a", 0, 0, 0], ["Au", "1b", 0.5, 0.5, 0], ["Au", "2g", 0, 0.5, 0.6319], ["Al", "1c", 0.5, 0.5, 0.5], ["Al", "1d", 0, 0, 0.5], ["Al", "2g", 0, 0.5, 0.8773]], "relaxed_in": "r²SCAN", "starting_structure": "a calculated one from the Alexandria database"}, "ground_state": {"method": "r²SCAN", "program": "dft", "energy_above_hull_meV_per_atom": 0, "magnetic_order": "none"}, "notes_on_the_results": {"notes": ["The plasma frequency is 4.73 eV in the ab plane and 1.91 along c, with a root mean square of 4.02. On their own k-mesh, these sums have 0.51 states per eV and atom at the Fermi level.", "The resistivity times λ is 11.7 × 10⁻¹⁶ Ω m² in the ab plane and 60.7 along c, with a harmonic mean of 16.0."]}, "run_times": {"this_property": ["r²SCAN single point with band energies (10 atoms, 256 k-points, bands at 50 k-points): 30 s on 4 vCPUs (AMD EPYC).", "r²SCAN single point with band energies, 2 runs (10 atoms, 256 k-points): 13 s (bands at 105 k-points) and 23 s (bands at 320 k-points) on 16 vCPUs (AMD EPYC).", "BoltzTraP2, band interpolation and Boltzmann transport, 2 runs (10 atoms, 8 bands): 7 s (50 irreducible k-points) and 7 s (105 irreducible k-points) on 4 vCPUs (AMD EPYC).", "Together these used 13 vCPU-minutes."]}}